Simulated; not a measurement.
{"formula": "Hf4BTe5", "space_group": "C2/m", "property": "relaxed structure and formation energy", "method": {"name": "r²SCAN+rVV10", "program": "dft"}, "notes": ["A learned potential took the relaxation's first steps, and DFT finished it. No distortion of lower symmetry was looked for, except any that an order of spins or orbitals brings, so the crystal may be unstable against one.", "The values with spin–orbit coupling rest on a further run, with no atom moved. All the others leave it out.", "The hull is built from a list of measured and predicted phases of these elements, in the same method. Most of those were relaxed by a learned potential and then loosely by DFT, which in a few left the potential's cell as it was.", "In our tests the cohesive energies of 22 transition metals missed by 0.4 eV per atom on average, and a compound carries its elements' errors in proportion.", "The states at the Fermi level are averaged over about 0.1 eV.", "A label such as Hf1 counts that element's sites, in the structure's order.", "Our list of phases has no other structure of this formula, so none was compared."], "structure": {"cell": {"a": 17.276, "b": 3.728, "c": 7.893, "beta": 102.22}, "sites": [["Hf", "4i", 0.1408, 0, 0.0696], ["Hf", "4i", 0.4989, 0, 0.2063], ["B", "2a", 0, 0, 0], ["Te", "2c", 0, 0, 0.5], ["Te", "4i", 0.3281, 0, 0.1826], ["Te", "4i", 0.334, 0, 0.6549]], "relaxed_in": "r²SCAN+rVV10", "before_relaxation": {"source": "a calculated one from the Alexandria database", "space_group": "C2/m", "cell": {"a": 17.45, "b": 3.721, "c": 7.958, "beta": 102.14}, "sites": [["Hf", "4i", 0.1394, 0, 0.0688], ["Hf", "4i", 0.4987, 0, 0.2047], ["B", "2a", 0, 0, 0], ["Te", "2c", 0, 0, 0.5], ["Te", "4i", 0.3279, 0, 0.1826], ["Te", "4i", 0.3343, 0, 0.655]]}}, "values": {"formation_energy_eV_per_atom": -0.88, "energy_above_hull_meV_per_atom": 63, "cohesive_energy_eV_per_atom": 5.44, "band_gap_eV": 0.0, "states_at_fermi_level_per_eV_per_atom": 0.32, "unenhanced_sommerfeld_coefficient_mJ_per_K2_per_mol_of_atoms": 0.75, "density_g_per_cm3": 9.11, "volume_Å3_per_atom": 24.84, "magnetic_order": "none", "formation_energy_with_spin_orbit_eV_per_atom": -0.88, "band_gap_with_spin_orbit_eV": 0.0, "states_at_fermi_level_with_spin_orbit_per_eV_per_atom": 0.31, "dimensions_of_bonding": 3, "is_polar": false, "nearest_neighbours_Å": {"Hf–B": 2.38, "Hf–Te": 2.83}, "neighbours": {"Hf1": "1 B at 2.38 Å, 5 Te (2 at 2.83, 2 at 2.86 and 1 at 3.17 Å) and 6 Hf (2 at 3.43, 2 at 3.44 and 2 at 3.73 Å) [HfBTe₅ octahedron, uneven bonds, angles 79 to 100°]", "Hf2": "2 B at 2.48 Å (98° apart), 4 Te (1 at 2.86, 1 at 2.92 and 2 at 2.97 Å) and 5 Hf (1 at 3.26, 2 at 3.43 and 2 at 3.44 Å) [HfB₂Te₄ octahedron, angles 78 to 98°]", "B": "6 Hf (2 at 2.38 and 4 at 2.48 Å)", "Te1": "4 Hf at 2.97 Å", "Te2": "4 Hf (2 at 2.86, 1 at 2.92 and 1 at 3.17 Å)", "Te3": "3 Hf (2 at 2.83 and 1 at 2.86 Å)"}, "lowest_mixture_of_other_formulas": [{"formula": "HfTe2", "space_group": "P-3m1", "share_of_atoms": 0.6, "formation_energy_eV_per_atom": -0.981, "structure_is_from": "the Materials Project"}, {"formula": "Hf2BTe", "space_group": "P6_3/mmc", "share_of_atoms": 0.4, "formation_energy_eV_per_atom": -0.887, "structure_is_from": "our own calculations"}], "energy_above_that_mixture_meV_per_atom": 63}, "notes_on_the_results": {"notes": ["Through its 5 Te, Hf1 shares edges with 4 Hf, and corners with 5 Hf (Hf–Te–Hf 73 to 168°). Through its 4 Te, Hf2 shares an edge with 1 Hf, and corners with 9 Hf (Hf–Te–Hf 73 to 180°). That count leaves out B.", "The formation energy is relative to hcp Hf, α-rhombohedral B and trigonal Te.", "No lower state came from starting with parallel spins."], "on_the_method": {"known_error": "On compounds with a large volume per atom in our tests, it missed measured formation enthalpies by 0.06 eV per atom and volumes by 1.7% on average. Its competing phases and elements may have used any of our builds. Put on one zero, their energies agreed within 0.13 meV per atom in nine of ten, but about one magnetic run in fifty ended in another state."}}, "run_times": {"relaxation_and_ground_state": ["The learned potential PET-MAD, first guess at the structure, which DFT may not use (10 atoms): 17 s on 4 vCPUs (AMD EPYC).", "r²SCAN+rVV10 single point, 2 runs (10 atoms): 23 s (144 k-points, light settings) and 30 s (36 k-points, spin-polarised) on 4 vCPUs (Intel Xeon).", "r²SCAN+rVV10 single point, 3 runs (10 atoms): from 7 s to 14 s (both of those: 144 k-points, spin-polarised, light settings) on 16 vCPUs, summing to 29 s.", "r²SCAN+rVV10 relaxation, 2 runs (10 atoms): 27 s (160 k-points, 7 steps) and 41 s (392 k-points, 5 steps) on 16 vCPUs (Intel Xeon).", "r²SCAN+rVV10 single point with band energies (10 atoms, 192 k-points, bands at 282 k-points): 30 s on 16 vCPUs (Intel Xeon).", "r²SCAN+rVV10 single point with density of states (10 atoms, 96 k-points, 768-point k-mesh for the density of states): 27 s on 16 vCPUs (Intel Xeon).", "r²SCAN+rVV10+SOC single point with density of states (10 atoms, 96 k-points, 768-point k-mesh for the density of states): 35 s on 16 vCPUs (AMD EPYC).", "Together these used 55 vCPU-minutes."]}}